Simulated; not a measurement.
{"formula": "Sr2HoOsO6", "space_group": "C2/m", "property": "magnetic ground state among collinear orders", "method": {"name": "r²SCAN", "program": "our DFT code", "known_error": "On insulators without a U in our tests, it told rightly whether a magnet has a net moment or is an antiferromagnet in 124 of 135, missed measured ordered moments by 0.4 μB on average, and gave an order to 9 of 22 that really have none. Its competing phases and elements may have used any of our builds. Put on one zero, their energies agreed within 0.13 meV per atom in nine of ten, but about one magnetic run in fifty ended in another state."}, "notes": ["The moments are spins alone, and a site's is that within a sphere whose radius is about 0.4 of its atom's shortest bond. That holds only a third to three quarters of a 4d or 5d ion's spin.", "A label such as O1 counts that element's sites, in the structure's order.", "The values with spin–orbit coupling rest on a further run, with no atom moved and the spins started along c. All the others leave it out. That run, and the one without it on the same k-points, are VASP's in r²SCAN, since our DFT code can't add it with our PAW files that hold 4f electrons in the core. VASP's hold them there too.", "Ho is calculated as trivalent, with its 4f electrons held in the core, so their moment and levels are left out. Its PAW file is pslibrary's, regenerated with an added f projector that was set by agreement with VASP.", "The ground state's values with spin–orbit coupling are our DFT code's without it, plus the changes that VASP finds in r²SCAN, since our DFT code can't add it with our PAW files that hold 4f electrons in the core.", "The magnetic orders were compared without spin–orbit coupling, which is strong on Os, and can change which is lowest."], "caution": "Some of these results are doubtful; see the notes after them.", "values": {"magnetic_order_without_4f_moments": "antiferromagnetic", "kind_of_order_is_decided_in_this_method": true, "net_moment_without_4f_moments_μB_per_formula_unit": 0.0, "site_moments_without_4f_moments_μB": {"Os": [1.37, -1.37], "O1": [0.11, -0.11], "O2": [0.1, -0.1]}, "with_spin_orbit": {"sizes_of_spin_moments_without_4f_moments_μB": {"Os": 1.33}}, "without_it_on_the_same_k_points": {"sizes_of_spin_moments_without_4f_moments_μB": {"Os": 1.37}}, "list_of_orders": [{"order": "the ground state's order (spins opposed in half of the Os–Os pairs at 5.76 Å, all at 5.77 Å, half at 5.81 Å and all at 5.84 Å)", "energy_meV_per_magnetic_atom": -54}, {"order": "spins opposed in all of the Os–Os pairs at 5.76 Å, none at 5.77 Å, all at 5.81 Å and none at 5.84 Å", "energy_meV_per_magnetic_atom": -50}, {"order": "spins opposed in half of the Os–Os pairs at 5.76 Å, all at 5.77 Å, half at 5.81 Å and none at 5.84 Å", "energy_meV_per_magnetic_atom": -45}, {"order": "spins opposed in all of the Os–Os pairs at 5.76 Å, none at 5.77 Å, none at 5.81 Å and all at 5.84 Å", "energy_meV_per_magnetic_atom": -39}, {"order": "parallel spins", "energy_meV_per_magnetic_atom": 0}]}, "structure": {"cell": {"a": 9.961, "b": 5.771, "c": 5.832, "beta": 125.1}, "sites": [["Sr", "4i", 0.2474, 0, 0.738], ["Ho", "2a", 0, 0, 0], ["Os", "2d", 0, 0.5, 0.5], ["O", "4i", 0.2659, 0, 0.1892], ["O", "8j", 0.0421, 0.2622, 0.3085]], "relaxed_in": "r²SCAN", "starting_structure": "a calculated one from the Open Quantum Materials Database"}, "ground_state": {"method": "r²SCAN", "program": "our DFT code", "energy_above_hull_meV_per_atom": 0}, "notes_on_the_results": {"notes": ["By their coarse meshes of k-points, the list's energies can be several meV off.", "Spins are opposed in half of the Os–Os pairs at 5.76 Å and in all at 5.77 Å. The spins form alternating (1 1 −1) layers, 4.1 Å apart.", "This is the lowest state found from seven collinear starts. The list's distances and energies, per Os, are from rougher runs with fewer k-points, on the structure relaxed from parallel spins. With the two compared states relaxed and with the full k-points, this state lies 55 meV per Os below parallel spins. The list leaves out further states, from −38 up.", "Without a U, the gap in r²SCAN of a compound with moments on an open d shell can be several times too narrow."]}}